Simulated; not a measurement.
{"formula": "K6Na3GaSb4", "space_group": "P6_3/mmc", "property": "point defect", "of": {"defect": "Ba on K's site"}, "method": {"name": "DD-RSH-CAM supercell at one k-point, with the atoms held where r²SCAN+rVV10 left them after a search in PBEsol, and corrected for its size", "program": "VASP 6.6.1, with our DFT code for the band gap and the permittivities, and pydefect 0.10.1 for the correction", "known_error": "Seventeen donors' levels were 0.19 eV from measured ones on average, but the six deeper than 0.1 eV were 0.4 off and the worst 1.7."}, "notes": ["Charges from +1 to −3 were calculated, in a supercell of 56 atoms whose images lie 10.1 Å apart. There, at one mean-value k-point, away from Γ, VASP relaxed 20 defect structures with PBEsol, and then, with r²SCAN+rVV10, the best at each charge that the defect held. A relaxation stops, often at its first step in the second functional, once it is predicted to gain under 4 meV more in the first or 8 meV in the second, and that gain is counted. One that runs out of steps may have up to 50 meV left. The size correction (after Kumagai and Oba) uses a static permittivity of 9.8 to 12.2 by axis.", "The remaining notes are on the crystal's structure and ground state.", "Without spin–orbit coupling, a narrow gap in r²SCAN+rVV10 of a compound of Sb, Te, Hg or Tl can be too wide as well as too narrow."], "caution": "Some of these results are doubtful; see the notes after them.", "structure": {"cell": {"a": 10.103, "c": 10.422}, "sites": [["K", "12k", 0.208, 0.416, 0.5384], ["Na", "6h", 0.1153, 0.2306, 0.25], ["Ga", "2c", "1/3", "2/3", 0.25], ["Sb", "2a", 0, 0, 0], ["Sb", "6h", 0.482, 0.964, 0.25]], "relaxed_in": "r²SCAN+rVV10", "starting_structure": "a calculated one from the Materials Project"}, "values": {}, "ground_state": {"method": "r²SCAN+rVV10", "program": "our DFT code", "energy_above_hull_meV_per_atom": 0, "magnetic_order": "none"}, "notes_on_the_results": {"notes": ["VASP then ran DD-RSH-CAM on five of the defect's structures and on the perfect cell, with the atoms held. Those are the states that were stable in r²SCAN or might become so, and the hybrid hasn't tested any other charge. The valence-band top is the perfect cell's highest level, moved by r²SCAN's step from its k-point to the true top, and the gap of 1.7 eV is DD-RSH-CAM's by our DFT code. These values leave out spin–orbit coupling, which narrows the ground state's gap by 0.07 eV. DD-RSH-CAM's share of exact exchange falls from 100% at short range to 15% at long range, which is the inverse of the crystal's electronic permittivity, and is half way between at 0.5 Å.", "Its levels in DD-RSH-CAM aren't settled, since not every run finished soundly.", "Counting from the valence-band top, the study from r²SCAN+rVV10's energies, in HSE06's gap of 1.4 eV, has (+1/0) at 1.04 eV. That puts (+1/0) 0.34 eV below HSE06's conduction-band bottom. That study's energy at a charge of 0 isn't plain r²SCAN's, whose self-interaction tends to spread a carrier. The trapped electron's energy is taken from its orbital, as calculated in the same structure without that carrier. Not all of that study's levels are settled.", "These further numbers aren't settled. By DD-RSH-CAM's own states, at +1, 0, −1 and −2, (+1/0) lies 0.02 eV below the conduction-band bottom."]}, "run_times": {"this_property": ["Our DFT code, r²SCAN DFPT permittivity and Born charges with their ground state (28 atoms, 3×3×3 k-mesh, 4×4×4 k-mesh for the density and further k-points of its own for the field's response): 4.6 min on 16 vCPUs (Intel Xeon).", "Our DFT code, RPA@r²SCAN dielectric matrix at one q-point with its ground state (28 atoms, 1 k-point, 3,843 empty bands, 100 eV screening cutoff): 5.2 min on 16 vCPUs (Intel Xeon).", "Our DFT code, DD-RSH-CAM single point (28 atoms, 2×2×2 k-mesh): 64 s on 32 vCPUs (AMD EPYC).", "Our DFT code, DD-RSH-CAM's screened stand-in single point with band energies (28 atoms, 2×2×2 k-mesh, bands at 1 k-point): 2.2 min on 32 vCPUs (Intel Xeon).", "Our DFT code, r²SCAN single point (28 atoms, 3×3×3 k-mesh): 24 s on 4 vCPUs (AMD EPYC).", "Our DFT code, r²SCAN single point (28 atoms, 4×4×4 k-mesh): 7 s on 16 vCPUs (AMD EPYC).", "Our DFT code, r²SCAN single point with band energies, 3 runs (28 atoms, 3×3×3 k-mesh): from 12 s (bands at 6 k-points) to 18 s (bands at 18 k-points) on 16 vCPUs (AMD EPYC), summing to 45 s.", "Our DFT code, r²SCAN single point with band energies (28 atoms, 3×3×3 k-mesh, bands at 4 k-points): 36 s on 4 vCPUs (AMD EPYC).", "Our DFT code, HSE06 single point with band energies (28 atoms, 2×2×2 k-mesh, bands at 1 k-point): 2.2 min on 32 vCPUs (AMD EPYC).", "Our DFT code, r²SCAN DFPT Γ-point phonons, permittivity and Born charges with their ground state (28 atoms, 3×3×3 k-mesh, 4×4×4 k-mesh for the density and further k-points of its own for the field's response): 5.2 min on 16 vCPUs (AMD EPYC).", "pydefect, finite-size charge corrections, 32 runs: 2 to 4 s each on 4 vCPUs (AMD EPYC), summing to 81 s.", "Its runs, timed or not, include those on the perfect crystal, and the semilocal search for the defect's structures."]}}